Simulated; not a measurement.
{"capacitor": "A film of tetragonal (P4mm) PbZr₀.₅Ti₀.₅O₃ (001), 17 cation planes thick, ending in PbO, at the polar bulk's lattice, between NiO₂-ended LaNiO₃(001) electrodes", "model": "It's a periodic stack at 0 K, which starts as one domain with abrupt, coherent interfaces, though the search may move their outermost anions. One slab of the electrode joins the film's top to the next image's bottom, which shorts the capacitor. The cell's area is 31.8 Å², each plane has 2 of the film's cations, and the electrodes are strained onto it. The alloy is one ordered arrangement, with the same composition in every layer, so its gap can differ from a random alloy's. All but three planes at each face of the film move sideways as one, so in its middle the octahedra can't tilt, nor the film polarise in its plane. Each electrode is centred on the fourfold axis of a simple perovskite's cell, and the stack is held to whatever symmetry it has.", "method": "Plane-wave PAW DFT in VASP 6.6.1 at 520 eV, with 3 irreducible k-points, Gaussian smearing of 0.15 eV and no spin. For each face the learned potential PET-MAD proposed structures, from the registries that keep a simple perovskite's fourfold axis, at one orientation of the electrode. The whole stack's atoms and its third cell vector were then relaxed in r²SCAN+rVV10, with PET-MAD proposing the steps. Every other method is a single point on that structure. A barrier is the distance from the Fermi level to the film's band edge, extrapolated to its outermost cations along the straight line of the electrostatic potential at its middle's atoms, whose slope is the field. In a polar (001) fluorite that line is fitted with a tail from each face, which falls to 31% a plane, so its field is the one that the middle would have without the faces' distortions. r²SCAN+rVV10's edges are those of a crystal that repeats the film's middle, on a Γ-centred mesh and without spin–orbit coupling. Each other method's edges are those, moved by its difference from r²SCAN+rVV10 in the bulk. r²SCAN+rVV10, PBEsol, LDA and RPBE, whose gaps are too small, are each self-consistent in the whole stack. The values with HSE06's edges keep r²SCAN+rVV10's potential and Fermi level in the stack. HSE06's shift of the bulk's edges is calculated with the PAW file Pb_d, and everything else with Pb_d_GW. The polarisation is the Berry phase of the crystal that repeats the middle, and the displacement field adds the electrons' response to the film's field, by PBEsol's optical permittivity. A layer's offset is null where it lacks a fifth or more of the bulk's anions. A contact is a pair within 1.2 times the sum of its covalent radii, and isn't a bond where anions lie between two metals.", "known_errors": "These ideal interfaces miss our marks against measured ones, which are rough, oxidised and full of defects. Our 52 barriers with HSE06's edges are a mean of 0.6 eV (28%) off, counting three that we couldn't calculate as wholly wrong, and their changes between electrodes 0.47 eV (94%), with 71% of signs right. In GaN the Fermi level always came out too near the valence band, by up to 1.2 eV. In our own tests, HSE06 in the whole stack differed from its edges alone by a mean of 0.15 eV, and by up to 0.7 (25%). An electrode twice as thick moved two stacks' barriers by up to 0.07 eV (3%), and Quantum ESPRESSO matched VASP's PBEsol barriers to a mean of 0.01 eV (under 1%). The barriers' changes on switching also miss our mark. Eight are a mean of 0.7 eV (130%) from measured ones, which is worse than guessing no change. SrRuO₃'s screening length on BaTiO₃ is 2.1 and 3.4 times two measured ones. An electrode twice as thick moved two stacks' changes by 0.05 eV (14 and 10%). Faces of nearly the same energy can have very different barriers, and the search can miss a lower one. Between HfO₂, Hf₀.₅Zr₀.₅O₂ and ZrO₂ on one electrode, beyond the usual shift between those films, 30% of the barriers differed by over 0.25 eV (14% of their mean), and the worst by 2.5 eV, which can reverse the change on switching. So such a difference may come from the face that was found, and not from the film or electrode.", "numerical_checks": "The relaxation took 10 DFT points, and left a largest force of 0.035 eV/Å. A single point with spin ended with moments of up to 1.16 µB, on Ni, and an energy 1.051 eV a cell lower. A finer k-mesh moves PBEsol's barriers by up to 0.043 eV (1.8% of its gap), and the voltage across the film from -1.081 to -1.101 V (by 2%). Spin moves r²SCAN+rVV10's barriers by up to 0.208 eV (7.4% of its gap), and the voltage across the film from -1.442 to -1.225 V (by 15%).", "doubts": ["The electrode is strained by up to 5.1%.", "Some of these results are doubtful; see the notes after them."], "the_film's_bulk": {"lattice": "stress-free", "atoms_in_its_cell": 10, "that_cell's_r²SCAN+rVV10_edges_A": [5.64, 5.64, 4.257], "angles_deg": [90.0, 90.0, 90.0], "gaps_eV": {"r²SCAN+rVV10": 2.8, "PBEsol": 2.39, "LDA": 2.34, "RPBE": 2.49, "TASK": 3.41, "HSE06": 3.51}, "the_polar_phase's_r²SCAN+rVV10_polarisation_across_the_film_uC_per_cm2": 84.5, "its_PBEsol_optical_permittivity": 6.25}, "the_electrodes": {"crystal": "cubic perovskite LaNiO₃", "face": "NiO₂-ended LaNiO₃(001)", "r²SCAN+rVV10_bulk_a_b_c_A": [3.795, 3.795, 3.795], "principal_strains_to_fit_the_film_percent": [5.1, 5.1], "atomic_planes": 7, "atoms_in_its_first_plane": {"Ni": 2, "O": 4}}, "on_switching": {"about": "The downward state is the upward one inverted. Each electrode keeps one registry in both polarities, but its bonding can change. Symmetry holds its faces, which may be at a saddle point. The effective screening length is ε₀ times the barrier's change over the displacement field's, and is negative where that bonding outweighs the imperfect screening.", "either_electrode": {"electron_barrier_with_the_polarisation_pointing_away_less_towards_it_eV": {"the_methods_agree_in_sign": "yes", "PBEsol_on_a_finer_k-mesh": 1.1, "r²SCAN+rVV10_with_spin": 1.22}}}, "polarised_upwards": {"outcome": "It stays polar, with 88% of the bulk's polarisation across its middle.", "between_the_outermost_cation_planes_A": 33.73, "barriers_at_the_bottom_and_top_eV": {"HSE06's edges on r²SCAN+rVV10's line-up": {"for_electrons": [1.97], "for_holes": [1.57]}, "r²SCAN+rVV10": {"for_electrons": [3.1, 1.66], "for_holes": [-0.28, 1.16]}, "PBEsol": {"for_electrons": [2.61, 1.52], "for_holes": [-0.19, 0.89]}, "LDA": {"for_electrons": [2.54, 1.51], "for_holes": [-0.19, 0.84]}, "RPBE": {"for_electrons": [2.71, 1.53], "for_holes": [-0.2, 0.98]}, "PBEsol_on_a_finer_k-mesh": {"for_electrons": [2.58, 1.48], "for_holes": [-0.17, 0.93]}, "r²SCAN+rVV10_with_spin": {"for_electrons": [3.09, 1.87], "for_holes": [-0.27, 0.95]}}, "r²SCAN+rVV10_in_the_middle": {"upward_polarisation_of_its_structure_at_no_field_uC_per_cm2": 74.1, "upward_displacement_field_uC_per_cm2": 71.7, "strain_across_the_film_percent": -0.9}, "r²SCAN+rVV10_cation_planes_from_the_bottom": {"height_A": [0.0, 1.96, 4.23, 6.15, 8.45, 10.37, 12.67, 14.58, 16.88, 18.8, 21.1, 23.02, 25.32, 27.24, 29.54, 31.46, 33.73], "cations'_offset_above_their_layer's_anions_A": [0.33, 0.29, 0.39, 0.31, 0.41, 0.31, 0.41, 0.31, 0.41, 0.31, 0.41, 0.31, 0.41, 0.31, 0.4, 0.32, 0.38], "that_offset_in_the_bulk_A": [0.48, 0.36, 0.48, 0.36, 0.48, 0.36, 0.48, 0.36, 0.48, 0.36, 0.48, 0.36, 0.48, 0.36, 0.48, 0.36, 0.48], "states_at_the_Fermi_level_per_eV_and_cation": [0.34, 0.024, 0.039, 0.0028, 0.0048, 0.00033, 0.00049, 3.4e-05, 4.1e-05, 7.4e-06, 4.1e-06, 6.7e-05, 1.6e-05, 0.00096, 0.00017, 0.02, 0.0039], "cations'_mean_Bader_charge_e": [1.46, 2.46, 1.41, 2.47, 1.4, 2.46, 1.4, 2.47, 1.4, 2.47, 1.4, 2.46, 1.4, 2.46, 1.4, 2.46, 1.38]}, "r²SCAN+rVV10_interfaces": {"bottom": {"outermost_cations_to_the_electrode's_first_plane_A": 2.24, "that_plane's_buckling_A": 0.21, "outermost_non-metals'_heights_beyond_those_cations_A": {"O": [0.31, 0.35]}, "contacts_from_the_film_to_the_electrode": [{"pair": "O–Ni", "per_nm2": 6.3, "shortest_and_mean_A": [1.75, 1.77]}, {"pair": "Pb–La", "per_nm2": 6.3, "shortest_and_mean_A": [3.84, 3.84]}], "Bader_charge_of_the_electrode's_nearer_half_e_per_nm2": -0.68, "outermost_non-metals'_mean_Bader_charges_e": {"O": -1.03}, "search": "Of 4 structures relaxed on PET-MAD, no other was distinct and low enough to try in DFT."}, "top": {"outermost_cations_to_the_electrode's_first_plane_A": 1.57, "that_plane's_buckling_A": 0.04, "outermost_non-metals'_heights_beyond_those_cations_A": {"O": [-0.44, -0.33]}, "contacts_from_the_film_to_the_electrode": [{"pair": "O–Ni", "per_nm2": 6.3, "shortest_and_mean_A": [1.88, 1.93]}, {"pair": "Pb–Ni", "per_nm2": 25.2, "shortest_and_mean_A": [3.21, 3.22]}, {"pair": "Pb–La", "per_nm2": 6.3, "shortest_and_mean_A": [3.48, 3.48]}], "Bader_charge_of_the_electrode's_nearer_half_e_per_nm2": -2.68, "outermost_non-metals'_mean_Bader_charges_e": {"O": -1.19}, "search": "Of 4 structures relaxed on PET-MAD, no other was distinct and low enough to try in DFT."}}, "r²SCAN+rVV10_structure": {"formula": "O72Pb18Ti8Zr8Ni8La6", "cell_A": [[5.64, 0.0, 0.0], [0.0, 5.64, 0.0], [0.0, 0.0, 48.517]], "only_these_atoms_are_printed": "those from 0.7 Å inside the outermost cations' planes to 3.7 Å outside", "atoms_x_y_z_A": "O 4.23 4.23 -2.31; O 1.41 4.23 -2.31; O 4.23 1.41 -2.31; O 1.41 1.41 -2.31; Ni 2.82 5.64 -2.10; Ni 0.00 2.82 -2.10; O 0.00 2.82 -0.35; O 2.82 5.64 -0.31; Pb 0.00 5.64 0.00; Pb 2.82 2.82 0.00; O 0.00 2.82 33.30; O 2.82 5.64 33.41; Pb 0.00 5.64 33.73; Pb 2.82 2.82 33.73; Ni 0.00 2.82 35.27; Ni 2.82 5.64 35.28; O 1.41 1.41 35.32; O 4.23 1.41 35.32; O 1.41 4.23 35.32; O 4.23 4.23 35.32; O 0.00 2.82 37.12; O 2.82 5.64 37.13; La 0.00 5.64 37.22; La 2.82 2.82 37.22"}}, "notes_on_the_results": {"doubts": ["In this stack, spin moves r²SCAN+rVV10's barriers by up to 0.208 eV (7.4% of its gap), and the voltage across the film from -1.442 to -1.225 V (by 15%).", "In this stack, in r²SCAN+rVV10 a band edge at a face is past the Fermi level, so carriers have spilled into the film. "]}, "run_times": ["r²SCAN+rVV10 relaxation of the film's bulk crystal in VASP (10 atoms): 1,257 s on 32 vCPUs (AMD EPYC).", "r²SCAN+rVV10, PBEsol, LDA, RPBE, TASK band edges of the film's bulk crystal in VASP (10 atoms): 85 s on 32 vCPUs (Intel Xeon).", "r²SCAN+rVV10, HSE06 band edges of the film's bulk crystal in VASP (10 atoms): 693 s on 32 vCPUs (Intel Xeon).", "r²SCAN+rVV10 Berry phases and PBEsol optical permittivity of the film's bulk crystal in VASP (10 atoms): 936 s on 32 vCPUs (AMD EPYC).", "r²SCAN+rVV10 relaxation of an electrode's bulk crystal in VASP (5 atoms): 540 s on 16 vCPUs (AMD EPYC).", "search for an interface's structure with the learned potential PET-MAD, 2 runs (70 atoms): 32 to 33 s each on 8 vCPUs (AMD EPYC, Intel Xeon).", "first relaxation of a capacitor with the learned potential PET-MAD (120 atoms): 14 s on 8 vCPUs (Intel Xeon).", "r²SCAN+rVV10 relaxation of a capacitor in VASP, with steps from PET-MAD (120 atoms): 6,807 s on 32 vCPUs (AMD EPYC).", "r²SCAN+rVV10 single point of a capacitor in VASP, with Bader charges by critic2 (120 atoms): 1,679 s on 32 vCPUs (AMD EPYC).", "PBEsol, LDA, RPBE single points of a capacitor in VASP (120 atoms): 2,209 s on 32 vCPUs (Intel Xeon).", "PBEsol single point of a capacitor in VASP (120 atoms): 1,697 s on 32 vCPUs (AMD EPYC).", "r²SCAN+rVV10 single point of a capacitor with spin in VASP (120 atoms): 2,762 s on 32 vCPUs (AMD EPYC).", "single points of a capacitor in VASP, with no result: 1,325 s on 32 vCPUs (AMD EPYC).", "r²SCAN+rVV10 band edges and Berry phase of a crystal that repeats the film's middle in VASP (10 atoms): 100 s on 32 vCPUs (Intel Xeon)."]}